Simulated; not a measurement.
{"film": "Ir", "face": "Ir(111)", "precursor": "Ir(acac)3", "co_reactants": ["HCHO"], "abbreviations": {"Hacac": "acetylacetone (enol), C5H8O2", "acac": "acetylacetonate, C5H7O2"}, "about": "A calculated cycle of thermal atomic layer deposition (ALD), in growth on one face of the film itself, so it says nothing of nucleation on another material. Its values are calculated, and use a measurement only where they say so. The precursor and the process may never have been tried, and volatility wasn't calculated. * marks an adsorbed species, (g) a gas and (s) a solid. Formulas show which atoms are joined, and no multiple bonds.", "caveat": "In rev-vdW-DF2's tests of this slab with Cl, CO and an adatom, a finer k-mesh than the energies' moved an energy of adsorption by up to 0.02 eV (1.0%), a wider cell (where the site was the same) by 0.05 eV (2.3%), and more held layers by 0.06 eV (2.9%), where the percentages are of those energies' mean size.", "series": ["Thermal ALD on Ir(111) with HCHO, in which the metal's precursor changes", "Thermal ALD on Ir(111) from Ir(acac)3, in which the co-reactant changes", "Thermal ALD from Ir(acac)3 and HCHO, in which the film or its face changes"], "conditions": "Ir(acac)3 at 10 Pa for 2 s, then HCHO at 100 Pa for 10 s, each followed by 5 s in vacuum.", "method": {"slab": "The slab was cut from the crystal at rev-vdW-DF2's lattice (a = 3.859 Å), and is 11.1 Å thick, with its lowest 67% of atoms held.", "dft": "Plane-wave PAW DFT in our DFT code. Each adsorbed fragment and each step was calculated alone on a slab about 11 to 14 Å wide. Learned potentials proposed poses and paths, and rev-vdW-DF2 gave the structures and the adsorbates' harmonic vibrations. r²SCAN+rVV10, optB88-vdW and RPBE are single points on those. optB88-vdW is close kin to rev-vdW-DF2, so their agreement shows little. RPBE has no dispersion, and can leave a molecule unbound on those structures, which acts as a false barrier to its landing, so its kinetics means little for bulky precursors.", "network": "The steps were listed by rule: the loss of each ligand, the scissions of small fragments, chosen transfers of H and of ligands, and the ways to volatile products. A step outside that list may be faster. A metal complex or silane that any of our cycles doses is taken only in the pose in which it lands, even where a step makes it on the face. Some have a form that is lower by 0.2 to about 2 eV, so such a step can be far too slow. A larger ligand breaks down only by the one or two routes that a rough search with the learned potential PET-MAD found easiest, and takes H in one order. That choice matters: for one Ru precursor, adding other cycles' carbon fragments cut the growth 7 to 600 times, and the precursor's own deposition thousands of times.", "rates": "Harmonic transition-state theory, on the adsorbates' own modes less a saddle's lowest, with those under 50 cm⁻¹ raised to that, and ideal gases with their full entropy. There's no tunnelling, and equivalent paths count once. Diffusion and a molecule's landing in its adsorbed state are assumed to have no barrier. An atom joins or leaves a solid, with no barrier, as a bare adatom. On a flat face a lone one usually lies well above the solid, so the last ligand may leave more easily at a real step or island. A metal atom can also do so with one of the face's O, as at a kink, and in a further run with one halogen. Either can give etching, which may or may not be real. Where DFT's layers of a compound film's own elements, or of Al or Zn, gather into islands, atoms also pass straight between those and the solids, which can speed etching as well as growth, though a step's values are a lone adatom's. Other atoms first have to leave theirs.", "simulation": "Our own mean-field rate equations, with 15 sites a nm² and nothing fitted to measurements, ran from the clean face for up to 100 cycles. Residues can go on building up for thousands, so even a growth that isn't marked as still changing may later fall, or stop. By-products never return, one with a metal, Si or B but no C or H leaves no faster than its vapour pressure in that functional allows (where it isn't also a reactant, and the calculated solids and 100 Pa of O2 can make it up; RPBE's is often many powers of ten above the others', and can give false etching), and the face keeps its structure. In a cycle, residues stay on top and block the face, and a solid that their chemical potentials favour is only noted. The precursor was also run by itself, on the steps that all its cycles on this face share, and once more with its metal's carbides, nitrides, oxides and phosphides free to grow and one atomic layer of the film within reach. Any carbon of its own can also become graphite, with no barrier, in a third such run, and in no other. In those three its own O, and its N except on a nitride, are crowded as its other fragments are. No other solid has a surface of its own, so the model can miss the growth of an oxide that ends a real window. The cycles ended sooner only where they repeated exactly, or were very slow to integrate. Any others are marked as still changing if their deposit varied by over 5% plus 0.005 atoms a nm² in the last 30, unless they swing. A swing's mean can depend on the time steps. Bare foreign adatoms that are under 1e-20 a site name no solid, unless the face also holds islands of them, or bare carbon chains.", "crowding": "A fragment's binding weakens as in DFT's layers of it, or of one with the same two or more atoms other than H, and steeply beyond the densest, which a small cell can make too sharp for a large ligand. Any other, and NH3, is raised by the layer's spreading pressure times its van der Waals footprint, and if it's volatile by at most its binding. Any attraction in DFT's layers is left out, unless single atoms gather into islands. A gas with a calculated vapour pressure counts as volatile above 1e-4 Pa, a sharp switch that can itself start or stop the growth. Only this cycle's own layers lend their curves, so another cycle on this face may crowd the same fragment differently. A molecule that may lie on top of the layer takes almost no room, so one that evaporates slowly can pile up past a layer. A metal complex's saddle is raised as its reactants are, and any other by the mean of its two sides. There are no hydrogen bonds between unlike species, so NH3 and H2O are hindered too much. In 5678 of our rev-vdW-DF2 calculations of a fragment or a saddle in a layer of another, made after this rule was chosen, the mean rise was 0.52 eV, and 0.80 eV by this rule, whose mean error was 0.50 eV (77% of the rises' mean size). 40% of those layers were of O, CO, Cl or F, and 75% on pure metals. A full layer can jam, since a step's products need their whole size in it, which can give a false lack of growth. Growth can be very sensitive to those sizes: making one residue 7% smaller cut one cycle's a hundredfold, and giving fragments that differ only in H their own sizes, in place of one, moved some onsets by over 200 K, in several functionals alike. The model also assumes that H crowds only H, that bare metal atoms crowd only each other, that a co-reactant's own O, N, halogen, Si, B, Al or Zn species crowd only each other (but for O beside a halide or oxide precursor), and that all the rest crowd each other. In DFT's layers those groups do crowd each other. The assumption stands in for a real layer's defects and for reactions on top of it, so the groups' amounts can add up to more than a real face holds. One further run has a single group. Where a layer was calculated in two cells, and its lone fragment binds more strongly in the wider one than in the narrower, that gain is left out, as is any smaller repulsion."}, "checks_against_measurements": ["This model missed our pass mark against published processes (70% of each outcome right, and temperatures within 50 K, better than guessing their median and 75% in order). So did an earlier version, whose cases guided its changes. It ran at its own doses, on flat faces, and is fitted to no case, but wasn't built blind to any. Growth counted, self-limited or not, at any temperature that the paper tried, unless one foreign solid stayed favoured. The figures are rev-vdW-DF2's. Its new cases are too few for a pass. Of 6 processes that grew the metal, it grew it in 3, but all of those are just old cases with one more dose. In 6 that grew an oxide or a nitride, it grew no metal, but nothing else either. For 7 precursors, its temperatures of decomposition were a mean 219 K from the published ones (42% of the absolute temperature; +162 K with its sign), or 120 K (23%; +40 K) if their carbon can become graphite, against 85 K for guessing their median. Many of the published ones are only upper bounds, and one is disputed. On the old cases, which are no test of the changes, it grew the metal in 19 of the 24 that did (RPBE in 4, and rev-vdW-DF2 in 2 if every adsorbate crowds every other), and wrongly in 3 of the 11 that didn't. It was off by 78 K (16%; +58 K) in 18 lowest reported temperatures of growth, against 47 K for guessing, and by 267 K (50%; +255 K) in 8 of decomposition, or 126 K (24%; +37 K) with graphite, against 86 K. Temperatures outside 50 to 650 °C count as those ends, and without graphite 9 of the 15 precursors didn't decompose below 650 °C. Most of the processes that grew the metal burn the ligands of Ru, Rh or Ir, and none confirms the model's growth from a chloride, or of a silicide or an aluminide.", "Against the tabulated enthalpies of 26 whole reactions of 12 precursors (halides, carbonyls and RuO₄), for each molecule of precursor, the mean absolute error was 1.57 eV (47% of the mean size) in rev-vdW-DF2, 1.59 (47%) in r²SCAN+rVV10, 1.94 (57%) in optB88-vdW and 1.76 (52%) in RPBE. Every one was too far uphill in every method, so the methods' spread doesn't show this error. VASP repeated three of them in all but RPBE, and was a further 0.05 to 0.36 eV uphill (2% to 13% of the error). In rev-vdW-DF2, 93 differences between them of over 0.3 eV (5.1 on average) were 15% off, and 95% had the right sign. So rev-vdW-DF2 missed our pass mark (0.5 eV and 15%). For 3 that burn two precursors' ligands, the mean absolute error was 5.53 eV (8.9% of the mean size) in rev-vdW-DF2, 4.46 (7.1%) in r²SCAN+rVV10, 5.67 (9.1%) in optB88-vdW and 4.88 (7.8%) in RPBE. So rev-vdW-DF2 missed our pass mark (the same).", "Against 15 barriers of small molecules on Ru, Rh, Ir and NiAl, derived from measurements (three are those of functionals that match molecular beams, one of them RPBE), the mean absolute error was 0.41 eV (46% of the mean size) in rev-vdW-DF2, 0.50 (55%) in r²SCAN+rVV10, 0.35 (39%) in optB88-vdW and 0.16 (18%) in RPBE. On average rev-vdW-DF2 put the 7 from the gas 0.56 eV (77%) too low, the 5 splittings on the surface 0.29 eV (31%) too low and the 3 recombinations 0.28 eV (22%) too high. In rev-vdW-DF2, 29 differences between them of over 0.2 eV (0.87 on average) were 58% off, and 86% had the right sign. So rev-vdW-DF2 missed our pass mark (0.2 eV and 25%, with differences under 50% off and 85% right in sign). RPBE met it. Trends between faces are barely tested. No measured case had a halogen, a precursor or a large ligand, or was on Mo or a silicide.", "Against 9 binding energies of H, O and small molecules on Ru, Rh and Ir, derived from measurements, the mean absolute error was 0.33 eV (29% of the mean size) in rev-vdW-DF2, 0.49 (43%) in r²SCAN+rVV10, 0.33 (29%) in optB88-vdW and 0.29 (25%) in RPBE. In rev-vdW-DF2, all of them were too strong. RPBE's error is mostly that of NH₃ and two alkanes, which it binds too weakly or not at all. In rev-vdW-DF2, 7 differences between them of over 0.2 eV (0.61 on average) were 25% off, and 100% had the right sign. So rev-vdW-DF2 missed our pass mark (0.2 eV and 25%, with differences under 50% off and 85% right in sign). Trends between faces are barely tested. No measured case had a halogen, a precursor or a large ligand, or was on Mo or a compound."], "this_network": {"fragments": 51, "steps": {"with a saddle": 77, "with an estimated top": 3}, "layers": 11}, "how_steps_are_given": "Each functional's list is the reaction energy and the barrier (electronic, in eV), and log10 of the rate constant per second at 200, 300 and 400 °C. All are for the bare face, and count from reactants that lie apart, so crowding changes them. A rate is the constant times each reactant's coverage, and a landing's is for one site at its dose's pressure. The bonds and the prefactor are rev-vdW-DF2's, and the prefactor goes with the electronic barrier at 300 °C. The lists of fastest steps rank only scissions, chosen transfers and desorption, and not additions or most other reverse steps, which may be faster.", "cycle": {"simulation": "rev-vdW-DF2's at 350 °C", "outcome": "self-limited growth, with solid C favoured", "its last cycle's balance for each Ir atom, to two figures, without traces but with side reactions, which an endless supply of gas can make huge": "Ir(acac)3(g) + 740000 HCHO(g) → Ir(s) + 0.12 CH2CO(g) + 5 C2H4(g) + 1.5 CO2(g) + 0.13 C2H2(g) + 740000 CO(g) + 740000 H2(g) + 0.3 CH4(g) + 0.28 H2O(g)", "route": "One closed route along that cycle's net flows, for one unit of Ir. Others run beside it, so its net reaction needn't be the balance.", "net": {"reaction": "Ir(acac)3(g) + 6 HCHO(g) → Ir(s) + 9/2 C2H4(g) + 12 CO(g) + 15/2 H2(g)", "electronic energy, and free energy at 200, 300 and 400 °C with each gas at 1 bar, in eV": {"rev-vdW-DF2": [12.31, -1.68, -4.15, -6.61], "r²SCAN+rVV10": [13.64, -0.36, -2.82, -5.29], "optB88-vdW": [11.74, -2.25, -4.72, -7.18], "RPBE": [9.11, -4.89, -7.35, -9.82]}, "agreement": "The functionals agree on the sign at 300 °C, where they differ by up to 4.53 eV, or 95% of its mean size.", "by_other_methods": {"about": "Enthalpy at 298 K, partly from measurement. The gases and the solid's free atoms are in each method, in Gaussians, with rev-vdW-DF2's vibrations. The atoms condense by their elements' measured enthalpies of sublimation (CRC Handbook, 2000), and a compound forms from its elements in rev-vdW-DF2. It has no spin–orbit coupling, whose lowering of a heavy atom would put deposition further downhill. No rate or simulation uses it. Against the tabulated enthalpies of 12 reductions of gaseous halides and oxides by H₂, the mean absolute error was 0.46 eV (20% of the mean size) in ωB97M-V, 0.55 (23%) in ωB97M(2) and 0.35 (15%) in CCSD(T). So ωB97M-V missed our pass mark (0.5 eV and 15%). On the 26 reactions by which the slabs' methods were checked, the mean absolute error was 0.72 eV (21% of the mean size) in ωB97M-V, 0.85 (25%) in ωB97M(2) and 0.32 (9.4%) in CCSD(T). On the 3 that burn ligands, the mean absolute error was 1.68 eV (2.7% of the mean size) in ωB97M-V, 1.68 (2.7%) in ωB97M(2) and 0.32 (2.1%) in CCSD(T) (on the 1 that gave a value). No scored case had Rh or Ir.", "enthalpy_at_25_°C_eV": {"ωB97M-V": 7.1, "ωB97M(2)": 7.39}}}, "doses": [{"dose": "Ir(acac)3", "sum": "Ir(acac)3(g) → Ir(s) + 6 CO(g) + 15/2 H2(g) + 6 CH* + 3 C*", "steps": [{"step": "Ir(acac)3(g) → Ir(acac)3*", "rev-vdW-DF2": [-2.22, 0.0, 3.6, 3.5, 3.5], "r²SCAN+rVV10": [-3.06, 0.0, 3.6, 3.5, 3.5], "optB88-vdW": [-2.22, 0.0, 3.6, 3.5, 3.5], "RPBE": [1.53, 1.53, -22.2, -19.4, -17.3]}, {"step": "Ir(acac)3* → Ir(CH3C(O)CC(CH3)O)(acac)2* + H*", "rev-vdW-DF2": [-0.91, 0.5, 9.5, 10.2, 10.7], "r²SCAN+rVV10": [-1.14, 0.5, 9.6, 10.3, 10.8], "optB88-vdW": [-0.9, 0.57, 8.8, 9.6, 10.2], "RPBE": [0.07, 0.55, 9.0, 9.8, 10.4], "bonds_at_the_saddle": "C–H 1.54 Å", "log10_prefactor": 14.6}, {"step": "Ir(CH3C(O)CC(CH3)O)(acac)2* → Ir(acac)2* + CH3C(O)CC(CH3)O*", "rev-vdW-DF2": [-0.49, 0.66, 6.4, 7.6, 8.5], "r²SCAN+rVV10": [-0.49, 0.75, 5.4, 6.8, 7.8], "optB88-vdW": [-0.45, 0.67, 6.3, 7.6, 8.4], "RPBE": [-1.0, 0.49, 8.2, 9.1, 9.8], "bonds_at_the_saddle": "Ir–O 3.27 Å", "log10_prefactor": 13.4}, {"step": "Ir(acac)2* → Ir(CH3C(O)CC(CH3)O)(acac)* + H*", "rev-vdW-DF2": [-0.8, 0.57, 8.1, 8.8, 9.3], "r²SCAN+rVV10": [-0.83, 0.56, 8.3, 8.9, 9.4], "optB88-vdW": [-0.54, 0.87, 5.0, 6.2, 7.1], "RPBE": [-0.56, 1.08, 2.8, 4.4, 5.5], "bonds_at_the_saddle": "C–H 1.50 Å", "log10_prefactor": 13.9}, {"step": "Ir(CH3C(O)CC(CH3)O)(acac)* → Ir(acac)* + CH3C(O)CC(CH3)O*", "rev-vdW-DF2": [0.24, 0.96, 4.0, 5.8, 7.1], "r²SCAN+rVV10": [0.2, 0.96, 4.0, 5.8, 7.1], "optB88-vdW": [0.21, 0.89, 4.7, 6.5, 7.6], "RPBE": [-0.28, 0.7, 6.8, 8.2, 9.1], "bonds_at_the_saddle": "Ir–O 2.69 Å", "log10_prefactor": 14.3}, {"step": "Ir(acac)* → Ir(CH3C(O)CC(CH3)O)* + H*", "rev-vdW-DF2": [-0.18, 0.9, 5.1, 6.5, 7.6], "r²SCAN+rVV10": [-0.25, 0.91, 4.9, 6.4, 7.5], "optB88-vdW": [-0.1, 0.95, 4.4, 6.0, 7.2], "RPBE": [0.08, 1.09, 3.0, 4.9, 6.1], "bonds_at_the_saddle": "C–H 1.50 Å", "log10_prefactor": 14.4}, {"step": "Ir(CH3C(O)CC(CH3)O)* → Ir* + CH3C(O)CC(CH3)O*", "rev-vdW-DF2": [0.32, 0.93, 3.7, 5.5, 6.7], "r²SCAN+rVV10": [0.33, 0.97, 3.3, 5.1, 6.4], "optB88-vdW": [0.27, 0.83, 4.8, 6.3, 7.4], "RPBE": [0.18, 0.78, 5.3, 6.7, 7.8], "bonds_at_the_saddle": "Ir–O 2.68 Å", "log10_prefactor": 13.6}, {"step": "CH3C(O)CC(CH3)O* → CH3C(C)O* + CH3CO*", "times": "3", "rev-vdW-DF2": [-0.19, 0.73, 5.0, 6.3, 7.1], "r²SCAN+rVV10": [-0.17, 0.74, 4.9, 6.2, 7.1], "optB88-vdW": [-0.17, 0.83, 4.0, 5.4, 6.4], "RPBE": [-0.48, 0.88, 3.5, 5.0, 6.0], "bonds_at_the_saddle": "C–C 1.90 Å", "log10_prefactor": 12.7}, {"step": "CH3C(C)O* → CH3CO* + C*", "times": "3", "rev-vdW-DF2": [-0.16, 0.63, 5.1, 6.3, 7.0], "r²SCAN+rVV10": [-0.36, 0.52, 6.3, 7.2, 7.8], "optB88-vdW": [-0.11, 0.71, 4.3, 5.6, 6.5], "RPBE": [0.12, 0.95, 1.7, 3.4, 4.6], "bonds_at_the_saddle": "C–C 1.96 Å", "log10_prefactor": 11.8}, {"step": "CH3CO* → CH2CO* + H*", "times": "6", "rev-vdW-DF2": [0.23, 0.95, 3.2, 4.7, 5.8], "r²SCAN+rVV10": [0.11, 0.88, 3.9, 5.4, 6.4], "optB88-vdW": [0.33, 1.08, 1.8, 3.5, 4.8], "RPBE": [0.49, 1.19, 0.6, 2.6, 4.0], "bonds_at_the_saddle": "C–H 1.48 Å", "log10_prefactor": 13.1}, {"step": "CH2CO* → CHCO* + H*", "times": "6", "rev-vdW-DF2": [-0.23, 0.38, 10.8, 11.3, 11.7], "r²SCAN+rVV10": [-0.17, 0.45, 10.1, 10.7, 11.2], "optB88-vdW": [-0.22, 0.42, 10.3, 10.9, 11.4], "RPBE": [-0.35, 0.26, 12.1, 12.4, 12.6], "bonds_at_the_saddle": "C–H 1.43 Å", "log10_prefactor": 14.7}, {"step": "CHCO* → CO* + CH*", "times": "6", "rev-vdW-DF2": [-1.31, 0.41, 9.4, 10.1, 10.6], "r²SCAN+rVV10": [-1.49, 0.37, 9.9, 10.5, 10.9], "optB88-vdW": [-1.3, 0.44, 9.2, 9.9, 10.4], "RPBE": [-1.37, 0.39, 9.6, 10.3, 10.8], "bonds_at_the_saddle": "C–C 1.66 Å", "log10_prefactor": 13.7}, {"step": "CO* → CO(g)", "times": "6", "rev-vdW-DF2": [2.18, 2.18, -6.5, -2.7, 0.0], "r²SCAN+rVV10": [2.43, 2.43, -9.2, -4.8, -1.8], "optB88-vdW": [2.13, 2.13, -6.0, -2.3, 0.4], "RPBE": [1.8, 1.8, -2.5, 0.7, 2.9], "log10_prefactor": 16.5}, {"step": "2 H* → H2*", "times": "15/2", "rev-vdW-DF2": [0.96, 1.01, 4.0, 6.0, 7.3], "r²SCAN+rVV10": [1.18, 1.19, 2.2, 4.4, 6.0], "optB88-vdW": [0.88, 0.95, 4.7, 6.5, 7.8], "RPBE": [0.77, 0.93, 4.9, 6.7, 7.9], "bonds_at_the_saddle": "H–H 0.76 Å", "log10_prefactor": 14.9}, {"step": "H2* → H2(g)", "times": "15/2", "rev-vdW-DF2": [0.05, 0.05, 11.1, 11.0, 11.0], "r²SCAN+rVV10": [0.06, 0.06, 11.0, 10.9, 10.9], "optB88-vdW": [0.06, 0.06, 11.0, 10.9, 10.9], "RPBE": [-0.02, 0.0, 11.8, 11.6, 11.5], "log10_prefactor": 11.4}, {"step": "Ir* → Ir(s)", "reaction_energy_eV": {"rev-vdW-DF2": -1.83, "r²SCAN+rVV10": -1.93, "optB88-vdW": -1.73, "RPBE": -1.72}}]}, {"dose": "HCHO", "sum": "6 HCHO(g) + 6 CH* + 3 C* → 9/2 C2H4(g) + 6 CO(g)", "steps": [{"step": "HCHO(g) → HCHO*", "times": "6", "rev-vdW-DF2": [-1.08, 0.0, 5.2, 5.1, 5.1], "r²SCAN+rVV10": [-1.33, 0.0, 5.2, 5.1, 5.1], "optB88-vdW": [-1.03, 0.0, 5.2, 5.1, 5.1], "RPBE": [-0.27, 0.0, 2.5, 2.3, 2.1]}, {"step": "HCHO* → HCO* + H*", "times": "6", "rev-vdW-DF2": [-0.62, 0.18, 11.6, 11.8, 12.0], "r²SCAN+rVV10": [-0.71, 0.21, 11.3, 11.6, 11.8], "optB88-vdW": [-0.61, 0.2, 11.4, 11.7, 11.9], "RPBE": [-0.69, 0.14, 12.0, 12.2, 12.3], "bonds_at_the_saddle": "C–H 1.15 Å", "log10_prefactor": 13.5}, {"step": "HCO* → CO* + H*", "times": "6", "rev-vdW-DF2": [-1.07, 0.51, 8.8, 9.6, 10.2], "r²SCAN+rVV10": [-1.16, 0.61, 7.7, 8.8, 9.5], "optB88-vdW": [-1.07, 0.5, 8.9, 9.7, 10.3], "RPBE": [-1.24, 0.36, 10.4, 10.9, 11.3], "bonds_at_the_saddle": "C–H 1.18 Å", "log10_prefactor": 14.1}, {"step": "CO* → CO(g)", "times": "6", "values": "as above"}, {"step": "C* + H* → CH*", "times": "3", "rev-vdW-DF2": [-0.47, 0.63, 6.5, 7.6, 8.4], "r²SCAN+rVV10": [-0.37, 0.68, 6.0, 7.2, 8.1], "optB88-vdW": [-0.5, 0.66, 6.2, 7.3, 8.2], "RPBE": [-0.54, 0.62, 6.6, 7.7, 8.5], "bonds_at_the_saddle": "C–H 1.53 Å", "log10_prefactor": 13.2}, {"step": "2 CH* → C2H2*", "times": "9/2", "rev-vdW-DF2": [0.63, 1.26, -0.6, 1.8, 3.5], "r²SCAN+rVV10": [0.71, 1.31, -1.2, 1.3, 3.0], "optB88-vdW": [0.56, 1.23, -0.3, 2.0, 3.6], "RPBE": [0.58, 1.23, -0.3, 2.0, 3.6], "bonds_at_the_saddle": "C–C 2.33 Å", "log10_prefactor": 12.9}, {"step": "C2H2* + H* → CH2CH*", "times": "9/2", "rev-vdW-DF2": [0.35, 0.67, 5.7, 6.9, 7.8], "r²SCAN+rVV10": [0.48, 0.69, 5.4, 6.7, 7.6], "optB88-vdW": [0.29, 0.71, 5.3, 6.6, 7.5], "RPBE": [0.29, 0.67, 5.7, 6.9, 7.8], "bonds_at_the_saddle": "C–H 1.37 Å", "log10_prefactor": 12.8}, {"step": "CH2CH* + H* → C2H4*", "times": "9/2", "rev-vdW-DF2": [0.17, 0.45, 8.0, 8.8, 9.4], "r²SCAN+rVV10": [0.25, 0.45, 8.0, 8.8, 9.4], "optB88-vdW": [0.08, 0.48, 7.6, 8.5, 9.2], "RPBE": [0.06, 0.45, 8.0, 8.8, 9.4], "bonds_at_the_saddle": "C–H 1.48 Å", "log10_prefactor": 12.7}, {"step": "C2H4* → C2H4(g)", "times": "9/2", "rev-vdW-DF2": [1.39, 1.39, 2.7, 5.1, 6.8], "r²SCAN+rVV10": [1.6, 1.6, 0.4, 3.2, 5.2], "optB88-vdW": [1.35, 1.35, 3.1, 5.5, 7.1], "RPBE": [0.61, 0.61, 11.0, 12.0, 12.7], "log10_prefactor": 17.3}]}]}, "competing_reactions": {"fastest_steps_of_each_reactant_and_ligand": {"Ir(acac)3*": [{"step": "Ir(acac)3* → Ir(CH3C(O)CC(CH3)O)(acac)2* + H*", "values": "as above"}, {"step": "Ir(acac)3* → Ir(acac)3(g)", "rev-vdW-DF2": [2.22, 2.22, -1.2, 3.0, 5.9], "r²SCAN+rVV10": [3.06, 3.06, -10.1, -4.4, -0.3], "optB88-vdW": [2.22, 2.22, -1.2, 3.0, 5.9], "RPBE": [-1.53, 0.0, 13.0, 13.1, 13.1], "log10_prefactor": 22.5}, {"step": "Ir(acac)3* + H* → Ir(acac)2* + Hacac*", "note": "Its top isn't a converged saddle, but is held where a learned potential's was.", "rev-vdW-DF2": [-0.9, -0.5, 2.1, 3.9], "r²SCAN+rVV10": [-1.02, -0.5, 2.0, 3.8], "optB88-vdW": [-0.87, 1.56, -1.8, 1.0, 2.9], "RPBE": [-0.32, 2.11, -7.6, -3.8, -1.2], "log10_prefactor": 14.7}], "HCHO*": [{"step": "HCHO* → HCO* + H*", "values": "as above"}, {"step": "HCHO* → HCHO(g)", "rev-vdW-DF2": [1.08, 1.08, 7.0, 8.8, 10.0], "r²SCAN+rVV10": [1.33, 1.33, 4.3, 6.6, 8.1], "optB88-vdW": [1.03, 1.03, 7.5, 9.2, 10.4], "RPBE": [0.27, 0.27, 13.0, 13.1, 13.1], "log10_prefactor": 18.3}, {"step": "HCHO* → CH2* + O*", "rev-vdW-DF2": [-0.17, 0.98, 3.4, 5.2, 6.4], "r²SCAN+rVV10": [-0.21, 1.03, 2.9, 4.8, 6.1], "optB88-vdW": [-0.15, 0.95, 3.8, 5.5, 6.6], "RPBE": [-0.14, 0.98, 3.5, 5.2, 6.4], "bonds_at_the_saddle": "C–O 2.16 Å", "log10_prefactor": 13.8}], "acac*": [{"step": "acac* → CH3C(O)CC(CH3)O* + H*", "rev-vdW-DF2": [-0.39, 0.5, 9.4, 10.2, 10.7], "r²SCAN+rVV10": [-0.48, 0.52, 9.2, 10.0, 10.5], "optB88-vdW": [-0.36, 0.51, 9.2, 10.0, 10.6], "RPBE": [-0.46, 0.32, 11.2, 11.7, 12.0], "bonds_at_the_saddle": "C–H 1.48 Å", "log10_prefactor": 14.5}, {"step": "acac* → CH3C(CH)O* + CH3CO*", "rev-vdW-DF2": [-0.71, 0.39, 9.1, 9.8, 10.3], "r²SCAN+rVV10": [-0.8, 0.41, 9.0, 9.7, 10.2], "optB88-vdW": [-0.7, 0.37, 9.3, 10.0, 10.4], "RPBE": [-0.94, 0.36, 9.5, 10.1, 10.6], "bonds_at_the_saddle": "C–C 2.10 Å", "log10_prefactor": 13.2}]}, "the_precursor_alone": {"about": "One dose and purge of the precursor on the clean face at 400 °C, in rev-vdW-DF2's simulation.", "gases_given_off_less_taken_up_per_nm2": {"H2(g)": 4.9, "CO(g)": 2.9, "Ir(acac)3(g)": -0.48}, "left_on_each_nm2": {"C*": 4.0, "CH*": 0.16}, "one_of_its_routes": "Ir(acac)3(g) → Ir(s) + 6 CO(g) + 21/2 H2(g) + 9 C*", "steps": [{"step": "Ir(acac)3(g) → Ir(acac)3*", "values": "as above"}, {"step": "Ir(acac)3* → Ir(CH3C(O)CC(CH3)O)(acac)2* + H*", "values": "as above"}, {"step": "Ir(CH3C(O)CC(CH3)O)(acac)2* → Ir(acac)2* + CH3C(O)CC(CH3)O*", "values": "as above"}, {"step": "Ir(acac)2* → Ir(CH3C(O)CC(CH3)O)(acac)* + H*", "values": "as above"}, {"step": "Ir(CH3C(O)CC(CH3)O)(acac)* → Ir(acac)* + CH3C(O)CC(CH3)O*", "values": "as above"}, {"step": "Ir(acac)* → Ir(CH3C(O)CC(CH3)O)* + H*", "values": "as above"}, {"step": "Ir(CH3C(O)CC(CH3)O)* → Ir* + CH3C(O)CC(CH3)O*", "values": "as above"}, {"step": "CH3C(O)CC(CH3)O* → CH3C(C)O* + CH3CO*", "times": "3", "values": "as above"}, {"step": "CH3C(C)O* → CH3CO* + C*", "times": "3", "values": "as above"}, {"step": "CH3CO* → CH2CO* + H*", "times": "6", "values": "as above"}, {"step": "CH2CO* → CHCO* + H*", "times": "6", "values": "as above"}, {"step": "CHCO* → CO* + CH*", "times": "6", "values": "as above"}, {"step": "CO* → CO(g)", "times": "6", "values": "as above"}, {"step": "CH* → C* + H*", "times": "6", "rev-vdW-DF2": [0.47, 1.1, 2.6, 4.5, 5.8], "r²SCAN+rVV10": [0.37, 1.05, 3.2, 4.9, 6.2], "optB88-vdW": [0.5, 1.17, 1.9, 3.9, 5.3], "RPBE": [0.54, 1.17, 1.9, 3.9, 5.3], "bonds_at_the_saddle": "C–H 1.53 Å", "log10_prefactor": 14.2}, {"step": "2 H* → H2*", "times": "21/2", "values": "as above"}, {"step": "H2* → H2(g)", "times": "21/2", "values": "as above"}, {"step": "Ir* → Ir(s)", "values": "as above"}]}, "by_thermodynamics": {"about": "Each reactant's most favourable overall reaction by itself or with the film, whatever its rate, among the calculated solids and this network's gases, by rev-vdW-DF2's free energy at 300 °C.", "Ir(acac)3": {"reaction": "Ir(acac)3(g) → Ir(s) + 27/4 C(s) + 3 CO2(g) + 21/4 CH4(g)", "electronic energy, and free energy at 200, 300 and 400 °C with each gas at 1 bar, in eV": {"rev-vdW-DF2": [-4.68, -9.81, -10.78, -11.72], "r²SCAN+rVV10": [-4.52, -9.65, -10.61, -11.55], "optB88-vdW": [-4.56, -9.69, -10.65, -11.59], "RPBE": [-5.51, -10.64, -11.61, -12.55]}, "agreement": "The functionals agree on the sign at 300 °C, where they differ by up to 1.00 eV, or 9% of its mean size."}, "HCHO": {"reaction": "HCHO(g) → 1/2 CO2(g) + 1/2 CH4(g)", "electronic energy, and free energy at 200, 300 and 400 °C with each gas at 1 bar, in eV": {"rev-vdW-DF2": [-1.35, -1.21, -1.19, -1.17], "r²SCAN+rVV10": [-1.45, -1.31, -1.29, -1.28], "optB88-vdW": [-1.33, -1.19, -1.17, -1.15], "RPBE": [-1.36, -1.22, -1.21, -1.19]}, "agreement": "The functionals agree on the sign at 300 °C, where they differ by up to 0.12 eV, or 10% of its mean size."}}, "decomposition_in_the_gas": {"method": "Single points in Gaussian bases in our DFT code, on PBE0-D3(BJ) structures, for the single steps that a search with the learned potential OrbMol-v2 found likeliest. Saddles have transition-state theory's rates, and bonds that break without one a ceiling, from rejoining at every collision. The rates are for 10 Pa of the vapour in 100 Pa of N2, and are forward ones alone, so less is lost where the products rejoin. Surfaces, chains and routes of several steps aren't counted, and can be far faster. Against 5 measured rates of silanes' and aluminium alkyls' eliminations at high pressure, the rates were off by a mean factor of 18.1 in ωB97M-V, 19.8 in PBE0-D3(BJ) and 86.0 in r²SCAN-D4. As free-energy barriers, in ωB97M-V, 8 differences between them of over 0.2 eV (0.68 on average) were 29% off, and 100% had the right sign. So ωB97M-V missed our pass mark (tenfold, with differences under 50% off and 85% right in sign). No transition metal's rate was checked, nor the slowing at low pressure. These rates aren't in the simulation.", "Ir(acac)3": {"fastest_at_400_°C": "Ir(acac)3 → Ir(acac)2 + acac", "log10 of a ceiling on the calculated channels' forward rate per second at 200, 300 and 400 °C": {"ωB97M-V": [-12.3, -6.2, -2.0], "PBE0-D3(BJ)": [-11.5, -5.6, -1.4], "r²SCAN-D4": [-12.6, -6.5, -2.2], "ωB97M(2)": [-14.3, -7.9, -3.4]}}, "HCHO": {"fastest_at_400_°C": "HCHO → CO + H2", "log10 of the calculated channels' forward rate per second at 200, 300 and 400 °C": {"ωB97M-V": [-27.2, -20.6, -16.0], "PBE0-D3(BJ)": [-26.6, -20.1, -15.5], "r²SCAN-D4": [-25.1, -18.9, -14.5], "ωB97M(2)": [-28.1, -21.3, -16.5], "CCSD(T)": [-27.1, -20.5, -15.9]}}}}, "simulated_growth": {"about": "Simulated every 25 °C. Growth is the metal's atoms a nm² in the last cycle, and counts from 0.15. It's unlimited, as in chemical vapour deposition, if it's over 30 or if a dose of the precursor by itself still deposits over a quarter as much after 200 to 1,900 s of it, on the shared steps, which lack any traps or routes that this cycle's add. That deposit may then still be changing, by tenfold or more. What one reactant deposits otherwise is named at about that share, and etching is a net loss of the metal. Such rates assume an endless supply of gas. Self-limited growth needn't be saturated, since the cycle may clear the residues that stop a reactant by itself. A window is where growth is self-limited, the metal's share of the deposit is within 9 at.% of the film's, the precursor doesn't go on depositing with its residues, and no foreign solid is named. One is named only if it's favoured at the end of every dose (in unlimited growth, of the precursor's), among the elements and the incomplete set of compounds, nearly all binary, that were calculated. The face also has to hold over one atom a nm² of each of its foreign elements, even if only in whole ligands, so a solid may be favoured within a window too. Of several, the one that gains most for each of its atoms is named, though another may be more stable. All four functionals put every checked deposition from a halide, a carbonyl or RuO4 too far uphill, by about half of its enthalpy's mean size, so a lack of growth, or etching, may be false even where they agree.", "doubt": "The precursor's carbon has no sink in the model's main runs, so any that stays shuts the face, and limits the growth by assumption. A lack of deposition by the precursor alone, or a window's upper end, is therefore no sign that it's stable. In the other limit, if its carbon can also become graphite with no barrier, which may be too easy, the precursor alone first goes on depositing at 225 °C in rev-vdW-DF2. Only bare C atoms and chains become graphite, so any other fragments can jam the face, and delay that by over 100 K.", "rev-vdW-DF2": {"outcomes": {"50 to 250 °C": "no growth of Ir, with solid C favoured", "275 to 500 °C": "self-limited growth, with solid C favoured", "525 to 650 °C": "no growth of Ir, with solid C favoured"}, "°C": [100, 150, 200, 250, 300, 350, 400], "Ir in a cycle": [0, 0, 0, 0.09, 0.41, 0.46, 0.38], "Ir from the precursor alone, with no sink for its carbon": [0, 0, 0, 0, 0, 0, 0], "Ir from the precursor alone, if its residues can form solids, and its carbon graphite, with no barrier": [0, 0, 0.04, 0.46, 3.3, 21, 100], "C left in broken ligands by its first dose": [14, 13, 11, 7.3, 5.6, 4.8, 4.3], "at_250_°C_where_the_cycles_give_no_growth": {"left_on_each_nm2": {"CH*": 2.6, "CO*": 1.8, "C*": 1.3, "CCO*": 0.13}, "most_limiting_step": "CO* → CO(g), in the dose and purge of HCHO. Its barrier on the bare face is 2.18 eV. Made ten times faster both ways, it raises the growth a few cycles later from 0.09 to 0.29, the most of 29 tried that pile up no residue. Over the last 20 of 200 more cycles the mean growth is 0.29 with that haste, and 0.09 without."}}, "r²SCAN+rVV10": {"outcomes": {"50 to 250 °C": "no growth of Ir, with solid C favoured", "275 to 600 °C": "self-limited growth, with solid C favoured", "625 to 650 °C": "no growth of Ir, with solid C favoured"}, "°C": [100, 150, 200, 250, 300, 350, 400], "Ir in a cycle": [0, 0, 0, 0.044, 0.41, 0.78, 0.67], "Ir from the precursor alone, with no sink for its carbon": [0, 0, 0, 0, 0, 0, 0], "Ir from the precursor alone, if its residues can form solids, and its carbon graphite, with no barrier": [0, 0, 0.011, 0.15, 1.3, 10, 66], "C left in broken ligands by its first dose": [14, 14, 11, 8.3, 7.1, 7.4, 6.6], "at_250_°C_where_the_cycles_give_no_growth": {"left_on_each_nm2": {"CO*": 5.5, "CH*": 1.6, "CCO*": 0.55, "C*": 0.16}, "most_limiting_step": "CO* → CO(g), in the dose and purge of HCHO. Its barrier on the bare face is 2.43 eV. Made ten times faster both ways, it raises the growth a few cycles later from 0.044 to 0.19, the most of 32 tried that pile up no residue. Over the last 20 of 200 more cycles the mean growth is 0.19 with that haste, and 0.044 without."}}, "optB88-vdW": {"outcomes": {"50 to 250 °C": "no growth of Ir, with solid C favoured", "275 to 500 °C": "self-limited growth, with solid C favoured", "525 to 650 °C": "no growth of Ir, with solid C favoured"}, "°C": [100, 150, 200, 250, 300, 350, 400], "Ir in a cycle": [0, 0, 0, 0.093, 0.44, 0.47, 0.39], "Ir from the precursor alone, with no sink for its carbon": [0, 0, 0, 0, 0, 0, 0], "Ir from the precursor alone, if its residues can form solids, and its carbon graphite, with no barrier": [0, 0, 0.055, 0.58, 4.2, 26, 120], "C left in broken ligands by its first dose": [14, 13, 12, 9.1, 7.1, 5.4, 4.2], "at_250_°C_where_the_cycles_give_no_growth": {"left_on_each_nm2": {"CH*": 4.3, "C*": 0.84, "CO*": 0.48, "CH2C*": 0.057}, "most_limiting_step": "CH2CH* + H* → C2H4*, in the dose and purge of HCHO. Its barrier on the bare face is 0.48 eV. Made ten times faster both ways, it raises the growth a few cycles later from 0.093 to 0.25, the most of 33 tried that pile up no residue. Over the last 20 of 200 more cycles the mean growth is 0.25 with that haste, and 0.093 without."}}, "RPBE": {"outcomes": {"50 °C": "no growth of Ir, with solid C favoured", "75 to 475 °C": "no growth of Ir", "500 to 575 °C": "no growth of Ir, with solid C favoured", "600 to 650 °C": "no growth of Ir"}, "°C": [100, 150, 200, 250, 300, 350, 400], "Ir in a cycle": [0, 0, 0, 0, 0, 0, 0], "Ir from the precursor alone, with no sink for its carbon": [0, 0, 0, 0, 0, 0, 0], "Ir from the precursor alone, if its residues can form solids, and its carbon graphite, with no barrier": [0, 0, 0, 0, 0, 0, 0], "C left in broken ligands by its first dose": [0, 0, 0, 0, 0, 0, 0], "at_400_°C_where_the_cycles_give_no_growth": {"left_on_each_nm2": {"C*": 0.34}}}, "rev-vdW-DF2, if every adsorbate crowds every other": {"50 to 250 °C": "no growth of Ir, with solid C favoured", "275 to 575 °C": "self-limited growth, with solid C favoured", "600 to 650 °C": "no growth of Ir, with solid C favoured"}}, "one_simulated_cycle": {"about": "Cycle 3 of rev-vdW-DF2's simulation at 350 °C, on each nm². Only the largest amounts are given.", "doses": [{"dose": "Ir(acac)3", "gases_given_off_less_taken_up": {"CO(g)": 4.3, "H2(g)": 4.2, "Ir(acac)3(g)": -0.46}, "left_after_its_purge": {"C*": 3.5, "CH*": 1.1}}, {"dose": "HCHO", "gases_given_off_less_taken_up": {"HCHO(g)": -340000, "CO(g)": 340000, "H2(g)": 340000, "C2H4(g)": 2.3, "CO2(g)": 0.69, "CH4(g)": 0.14, "H2O(g)": 0.13}, "left_after_its_purge": {"CO*": 1.5, "C*": 0.64}}]}, "simulated_window_up_to_400_°C": {"rev-vdW-DF2": "none", "r²SCAN+rVV10": "none", "optB88-vdW": "none", "RPBE": "none", "agreement": "No functional has one.", "rev-vdW-DF2, if every adsorbate crowds every other": "none", "self-limited growth, without the window's other conditions": {"rev-vdW-DF2": "275 to 400 °C", "r²SCAN+rVV10": "275 to 400 °C", "optB88-vdW": "275 to 400 °C", "RPBE": "none"}}}